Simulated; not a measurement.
{"formula": "LuAgSi", "space_group": "P-62m", "property": "electric field gradients and quadrupole couplings", "method": {"name": "r²SCAN", "program": "dft", "known_error": "In our tests on 74 crystals, 83 quadrupole couplings of various elements lay typically 10% from the measured ones, and within 25% four times in five, though small ones can be far off."}, "notes": ["The gradients are for atoms at rest. Vzz is the tensor's principal value of largest size. A coupling is the size of eQVzz/h, for the isotope's tabulated quadrupole moment Q (Stone, IAEA, INDC(NDS)-0833, 2021). A site's number counts its element's sites in the structure's order.", "Spin–orbit coupling is left out, which can move the gradients at and beside Lu. In our tests it moved some heavy elements' by next to nothing, and Bi's in Bi₂Se₃ by over half."], "caution": "Some of these results are doubtful; see the notes after them.", "values": {"sites": {"Lu": {"Vzz_1e21_V_per_m2": 6.99, "asymmetry": 0.75, "Vzz_axis": "at right angles to c (towards a neighbouring Si)", "isotope": "175Lu", "quadrupole_coupling_size_MHz": 590, "highest_NQR_line_MHz": 119}, "Ag": {"Vzz_1e21_V_per_m2": -1.65, "asymmetry": 0.16}, "Si1": {"Vzz_1e21_V_per_m2": 1.61, "asymmetry": 0.0}, "Si2": {"Vzz_1e21_V_per_m2": -2.48, "asymmetry": 0.0}}}, "structure": {"cell": {"a": 6.908, "c": 4.108}, "sites": [["Lu", "3f", 0.4188, 0, 0], ["Ag", "3g", 0.7488, 0, 0.5], ["Si", "1a", 0, 0, 0], ["Si", "2d", "1/3", "2/3", 0.5]], "relaxed_in": "r²SCAN", "starting_structure": "a calculated one from the Materials Project"}, "ground_state": {"method": "r²SCAN", "program": "dft", "energy_above_hull_meV_per_atom": 0, "magnetic_order": "none"}, "notes_on_the_results": {"notes": ["At Ag, Si1 and Si2, a coarser mesh of k-points may change the gradient by up to a quarter, or by 0.04 × 10²¹ V/m² where it is small.", "The remaining notes are on the crystal's structure and ground state.", "Learned potentials relaxed some other structures of this formula and put them higher, and DFT didn't calculate them, so one may still be lower."]}, "run_times": {"this_property": ["r²SCAN single point with electric field gradients (9 atoms, 2,880 k-points): 26 s on 16 vCPUs (AMD EPYC).", "r²SCAN single point with electric field gradients (9 atoms, 1,296 k-points): 42 s on 4 vCPUs (AMD EPYC).", "Together these used 9.7 vCPU-minutes."]}}